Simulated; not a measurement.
{"property": "core-level binding energies and their shifts (XPS)", "surface": "α-cristobalite SiO₂(101) with 4.9 OCH₃ per nm²", "species": "CO (carbon monoxide), after a reaction on the surface. It has become C2H3O (with CH3 from the slab, bonded to the surface's O). Within the slab 1 C–O bond opened.", "structure_from": "r²SCAN+rVV10 in our DFT code relaxed it, after a search with a learned potential. That search was for the whole adsorbate and met this product on the way, so other products may lie lower, and the barrier to it wasn't calculated. In that functional it lies at -1.58 eV from the clean slab and the free adsorbate.", "series": ["Core levels of the products of the adsorption of CO on α-cristobalite SiO₂(101), changing how the surface is ended"], "slab": "The slab was cut from the bulk crystal, with two sheets of tetrahedra. Its lowest layers are held at the bulk's places, and their cut bonds are capped with H. Its top was annealed with the learned potential PET-MAD-S 1.6, and r²SCAN+rVV10 then chose among several forms. Here its cell has 65 O, 32 Si, 32 H and 9 C in all, on 1.63 nm², which makes 0.61 of the added species per nm².", "definition": "A binding energy is the energy that takes one electron out of that atom's core shell, with the other electrons relaxed and the nuclei held, as in the main line of an X-ray photoelectron spectrum (XPS). It counts from the clean face's vacuum level, with the substrate's own lines held where they are on the clean face, as spectra are aligned in practice. A measured spectrum counts from the sample's Fermi level, and so lies several eV lower, so it's the distances between the lines here, the substrate's included, that compare with one. A shift is this line less the other, so that a positive one is a higher binding energy. Its initial-state part is the change in the depth of the shell's Kohn–Sham level without a hole, and its final-state part is the rest, which is negative where the hole is better screened. Satellites, multiplets and vibrations are left out.", "method": "Plane-wave PAW DFT in VASP 6.6.1, in r²SCAN, HSE06 and PBEsol, all on that one structure, with a cutoff of 450 eV, real-space projectors, Gaussian smearing of 0.05 eV, the Γ point, and the Coulomb kernel cut off across the vacuum. The PAW files are O, Si_GW, H and C. Each energy is the difference of two self-consistent total energies, with and without the hole (ΔSCF). The hole is spherical and has no spin, and the rest of the core is frozen. The runs have no spin. The electron leaves the slab. Our own classical correction turns the thin slab, with a hole in every cell, into a thick solid with one hole. It treats the hole as a charge in a layered dielectric (after Komsa and Pasquarello, Phys. Rev. Lett. 110, 095505, 2013), whose permittivity is the slab's own answer to a field in r²SCAN. With a hole the bands' fillings are held, with few or no empty bands, so VASP's warnings of too few bands and of their order are expected. The energy is minimised until a step gains under 3 meV, or for at most 16 steps (twice, if those still gain over 30), in PBEsol from the ground state's orbitals, and then in each other functional from the last one's. That aims at the state which grows out of the ground state, though where the hole pulls an empty level down, electrons can drift into it. Charges are Bader's, from critic2, and count the hole's own. They're only a rough guide to a shift, since a hole makes its atom's basin swell, and the border between two atoms of one element moves easily. So a species' gain of Bader electrons overstates what the hole draws from the slab, most of all where its atom is bonded to the surface. A bond here is a distance within about 0.4 Å of the sum of two covalent radii.", "scale": "The calculation gives only differences, so each functional is made to match one measured line of each element, which no shift depends on: C 1s at 290.84 eV in CH4 gas (as given by Wang and Chong, 2025); O 1s at 539.9 eV in H2O gas (as given by Ozaki et al., 2016); Si 2p3/2 at 107.1 eV in SiH4 gas (our estimate from the 107.3 eV that Ozaki et al., 2016 give for Si 2p, which we take for the doublet's centre).", "known_errors": "Our lab check was on OH, water and small molecules on oxides, half of them on TiO₂. r²SCAN missed 14 measured shifts between two lines of one element in one sample by 0.30 eV on average, or 11% of their mean size (HSE06 by 0.31 eV and PBEsol by 0.29 eV), and by 1.1 at most, and had the right sign in 14 of the 14 of 0.2 eV or more. It missed 4 distances between lines of unlike elements by 0.34 eV on average, or 0.16% (HSE06 by 0.26 eV and PBEsol by 0.53 eV), and by 0.5 at most. That met our own marks. It had no case like this one, with such a species on this sort of substrate, so these values' errors may be larger. On the molecules by which we chose the PAW files, r²SCAN's shifts differed on average from those of all-electron PySCF, whose whole core relaxes, by 0.05 eV for C (1%; 10 molecules; 0.03 eV in the final-state part alone), 0.03 eV for O (2%; 8 molecules; 0.05 eV in the final-state part alone) and 0.18 eV for Si (7%; 6 molecules; 0.11 eV in the final-state part alone). In tests on a few insulators and semiconductors, a line moved by 0.03 eV on average and 0.16 at most with the holes twice as far apart, at the same coverage (21 holes, in PBEsol); by 0.03 eV on average and 0.10 at most with a thicker slab (9 holes, in PBEsol); by 0.01 eV on average and 0.08 at most with a finer k-mesh (15 holes, in PBEsol); by 0.03 eV on average and 0.13 at most with a cutoff of 600 eV and exact projectors (9 holes, in r²SCAN). Between our thin slabs of one compound, the distance of the substrate's own lines from each other varies by up to about 0.4 eV (0.7 in SrTiO₃). No shift of a surface species from a free molecule was checked against measurements, and such a one also has the error of the face's vacuum level. The lines are for this coverage, and include the field of the species in the other cells. In three PBEsol tests outside metals, a quarter of the coverage moved a line by 0.14 to 0.37 eV, or 14 to 27% of the species' change to the vacuum level. A line also depends on its structure: bonds 0.02 Å shorter moved one molecule's Hf 4f by 0.22 eV.", "substrate": {"about": "Its own lines are of a hole on one atom near the clean slab's middle, which is only 5 Å under its outermost atoms, moved by their initial-state shifts to the mean of that element's atoms there.", "binding_energy_eV": {"Si 2p3/2": {"r²SCAN": 107.61, "HSE06": 107.63, "PBEsol": 107.39}, "O 1s": {"r²SCAN": 536.85, "HSE06": 536.8, "PBEsol": 536.86}}, "electronic_permittivity_in_the_slab's_middle_in_r²SCAN": 2.2, "change_of_the_vacuum_level_from_the_clean_face's_in_r²SCAN_eV": 0.39}, "lines": [{"line": "C 1s", "atom": "C1", "which_is": "C in CO, bonded to O, and to O and C of the surface", "atoms_like_it_with_itself": 1, "bond_lengths_ang": {"O": [1.2], "surface O": [1.36], "surface C": [1.5]}, "height_over_the_clean_face's_outermost_heavy_atom_ang": 0.0, "doubt": "Its energy was slow to settle, probably as electrons drifted into a level that the hole pulls down. So every functional's value may include some or all of that transfer, and a measured line may be split, or lie higher. ", "binding_energy_eV": {"r²SCAN": 293.77, "HSE06": 294.01, "PBEsol": 293.61}, "shifts": [{"from": "free CO's C bonded to O", "eV": {"r²SCAN": -2.57, "HSE06": -2.5, "PBEsol": -2.78}, "initial-state_part_in_r²SCAN_eV": 0.34, "final-state_part_in_r²SCAN_eV": -2.91}], "in_r²SCAN": {"bader_charge_without_and_with_the_hole_e": [1.6, 0.51], "species'_gain_of_bader_electrons_with_the_hole": 1.23, "correction_for_the_hole's_images_already_included_eV": 2.11}}, {"line": "O 1s", "atom": "O2", "which_is": "O in CO, bonded to C", "atoms_like_it_with_itself": 1, "bond_lengths_ang": {"C": [1.2]}, "height_over_the_clean_face's_outermost_heavy_atom_ang": 0.9, "binding_energy_eV": {"r²SCAN": 536.58, "HSE06": 536.58, "PBEsol": 536.61}, "shifts": [{"from": "the substrate's own line", "eV": {"r²SCAN": -0.27, "HSE06": -0.22, "PBEsol": -0.25}, "initial-state_part_in_r²SCAN_eV": -0.45, "final-state_part_in_r²SCAN_eV": 0.18}, {"from": "free CO's O bonded to C", "eV": {"r²SCAN": -6.07, "HSE06": -6.02, "PBEsol": -6.13}, "initial-state_part_in_r²SCAN_eV": -3.66, "final-state_part_in_r²SCAN_eV": -2.41}], "in_r²SCAN": {"bader_charge_without_and_with_the_hole_e": [-1.18, -0.66], "species'_gain_of_bader_electrons_with_the_hole": 0.56, "correction_for_the_hole's_images_already_included_eV": 2.12}}, {"line": "O 1s", "atom": "O3", "which_is": "surface O bonded to Si, and to C of the species", "atoms_like_it_with_itself": 1, "bond_lengths_ang": {"Si": [1.64], "species C": [1.36]}, "height_over_the_clean_face's_outermost_heavy_atom_ang": -1.3, "binding_energy_eV": {"r²SCAN": 537.57, "HSE06": 537.55, "PBEsol": 537.57}, "shifts": [{"from": "the substrate's own line", "eV": {"r²SCAN": 0.72, "HSE06": 0.75, "PBEsol": 0.71}, "initial-state_part_in_r²SCAN_eV": 0.72, "final-state_part_in_r²SCAN_eV": 0.0}], "in_r²SCAN": {"bader_charge_without_and_with_the_hole_e": [-1.41, -0.8], "correction_for_the_hole's_images_already_included_eV": 2.04}}, {"line": "C 1s", "atom": "C4", "which_is": "surface C bonded to 3 H, and to C of the species", "atoms_like_it_with_itself": 1, "bond_lengths_ang": {"H": [1.09, 1.09, 1.09], "species C": [1.5]}, "height_over_the_clean_face's_outermost_heavy_atom_ang": 0.2, "binding_energy_eV": {"r²SCAN": 289.89, "HSE06": 289.91, "PBEsol": 289.83}, "in_r²SCAN": {"bader_charge_without_and_with_the_hole_e": [-0.06, -1.12], "correction_for_the_hole's_images_already_included_eV": 2.12}}], "agreement_of_the_functionals": {"shifts_whose_sign_they_agree_on": 4, "shifts_whose_sign_they_disagree_on": 0, "their_mean_span": "0.12 eV, or 5% of the shifts' mean size"}, "clean_face's_top_atoms'_binding_energies_in_r²SCAN_eV": ["C bonded to 3 H and O, 0.0 Å deep: 291.12", "O bonded to C and Si, 0.8 Å deep: 537.05", "O bonded to 2 Si, 2.3 Å deep: 537.03", "O bonded to C and Si, 1.3 Å deep: 537.11", "O bonded to 2 Si, 2.7 Å deep: 536.99"], "structure": {"about": "In Å, with z along the outward normal. The atoms with lines are numbered, and the rest of the species and the slab's nearest atoms follow.", "cell_ang": [[12.857, 0.0, 0.0], [-2.052, 12.692, 0.0], [0.0, 0.0, 21.0]], "atoms": ["C1 0.00 0.00 0.00", "O2 -0.43 0.66 0.91", "O3 -0.20 0.42 -1.28", "C4 0.78 -1.27 0.16", "H 1.71 -1.22 -0.40", "H 0.96 -1.45 1.21", "H 0.21 -2.11 -0.26", "Si -0.22 -0.20 -2.80", "O 0.36 0.94 -3.77", "O -1.73 -0.59 -3.20", "O 0.68 -1.53 -2.90", "H 0.14 3.35 0.99", "H 1.11 2.79 -0.38", "H -2.46 2.34 -0.24", "C 0.63 3.66 0.07", "Si 1.12 2.37 -3.78", "H 3.81 -2.89 0.73", "O -3.03 1.64 -2.91", "O 2.34 2.41 -2.72", "O 3.63 -2.75 -1.30", "O 3.35 0.99 -0.81"]}, "run_times": ["the ground state of a slab in VASP, in PBEsol and then r²SCAN and then HSE06, with its answer to a field (138 atoms): 1,087 s on 16 vCPUs (AMD EPYC).", "a core hole of a slab in VASP, in PBEsol and then r²SCAN and then HSE06, 4 runs (138 atoms): 678 to 992 s each on 16 vCPUs (AMD EPYC, Intel Xeon)."]}